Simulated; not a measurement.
{"formula": "ZnCo2Cl6", "space_group": "C2/c", "property": "Bader charges", "method": {"name": "r²SCAN+U+rVV10 (U = 2.3 eV on Co), with Bader's analysis of the density", "program": "our DFT code", "known_error": "In our tests on over 100 crystals, our DFT code's and VASP's mean charges of an element differed by 0.01 e in the median, and by about 0.3 e at most, in perchlorates, where our DFT code's match a calculation with all the electrons."}, "notes": ["A Bader charge is not an oxidation state: in a salt it's usually smaller, and in an alloy it also counts how the atoms share the space.", "Our own script averages the atoms' charges, and gives any maximum of the density on a bond between two like atoms of a non-metal or metalloid to those atoms.", "The remaining notes are on the crystal's structure and ground state.", "In our tests on five chlorides and bromides, the gap in r²SCAN with a U was up to 1.5 eV too narrow.", "r²SCAN+U+rVV10 can choose the wrong magnetic order, or give one to a crystal that really has none."], "caution": "The crystal's structure or ground state is in some doubt; see the notes after the results.", "values": {"mean_charges_e": {"Zn": 1.19, "Co": 1.24, "Cl": -0.61}, "mean_basin_volumes_Å3": {"Zn": 12.3, "Co": 12.6, "Cl": 30.5}}, "structure": {"cell": {"a": 12.886, "b": 13.092, "c": 5.854, "beta": 116.8}, "sites": [["Zn", "4e", 0, 0.1855, 0.25], ["Co", "8f", 0.1972, 0.4157, 0.3276], ["Cl", "8f", 0.1135, 0.0886, 0.5976], ["Cl", "8f", 0.1191, 0.2666, 0.1192], ["Cl", "8f", 0.1398, 0.4262, 0.6436]], "relaxed_in": "r²SCAN+U+rVV10 (U = 2.3 eV on Co)", "starting_structure": "a calculated one from the Alexandria database"}, "ground_state": {"method": "r²SCAN+U+rVV10", "program": "our DFT code", "energy_above_hull_meV_per_atom": 62, "magnetic_order": "antiferromagnetic"}, "notes_on_the_results": {"notes": ["The remaining notes are on the crystal's structure and ground state.", "The crystal's relaxation moved far from the starting structure."]}, "run_times": {"this_property": ["Our DFT code, r²SCAN+U+rVV10 single point with Bader charges (18 atoms, 90 k-points, spin-polarised): 2.6 min on 16 vCPUs (Intel Xeon)."]}}